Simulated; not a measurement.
{"formula": "BaCoSi2", "space_group": "Pmmn", "property": "electric field gradients and quadrupole couplings", "method": {"name": "r²SCAN", "program": "dft", "known_error": "In our tests on 74 crystals, 83 quadrupole couplings of various elements lay typically 10% from the measured ones, and within 25% four times in five, though small ones can be far off."}, "notes": ["The gradients are for atoms at rest. Vzz is the tensor's principal value of largest size. A coupling is the size of eQVzz/h, for the isotope's tabulated quadrupole moment Q (Stone, IAEA, INDC(NDS)-0833, 2021).", "The remaining notes are on the crystal's structure and ground state.", "r²SCAN puts the magnetic metals Cr, Fe and Co too low in energy beside many of their compounds, so one that has been made can seem unstable, most of all where that element is among its competing phases."], "caution": "Some of these results are doubtful; see the notes after them.", "structure": {"origin_choice": 2, "cell": {"a": 3.872, "b": 6.454, "c": 6.472}, "sites": [["Ba", "2a", 0.25, 0.25, 0.1098], ["Co", "2b", 0.25, 0.75, 0.4212], ["Si", "4e", 0.25, 0.0547, 0.6127]], "relaxed_in": "r²SCAN", "starting_structure": "a calculated one from the Alexandria database"}, "values": {"sites": {"Ba": {"Vzz_1e21_V_per_m2": -10.9, "asymmetry": 0.95, "isotope": "137Ba", "quadrupole_coupling_size_MHz": 62.4, "highest_NQR_line_MHz": 35.6}, "Co": {"Vzz_1e21_V_per_m2": 2.75, "asymmetry": 0.52, "Vzz_axis": "along c", "isotope": "59Co", "quadrupole_coupling_size_MHz": 27.9, "highest_NQR_line_MHz": 5.82}, "Si": {"Vzz_1e21_V_per_m2": 2.25, "asymmetry": 0.49}}}, "ground_state": {"method": "r²SCAN", "program": "dft", "energy_above_hull_meV_per_atom": 44, "magnetic_order": "none"}, "notes_on_the_results": {"notes": ["At Co, a coarser mesh of k-points changes the gradient by 5%.", "By Löwdin's projections, Co's d orbitals hold 8.05 electrons, and dxy + dx²−y² − (dxz + dyz)/2 − dz² is −0.09, with z along the axis of Vzz. These counts move charge from anions to cations, so they compare only between sites with like neighbours, and to about 0.03 electron. A positive imbalance makes Vzz more positive, but uneven p orbitals, which aren't counted, often outweigh it.", "At Ba and Si, a coarser mesh of k-points may change the gradient by up to a quarter, or by 0.04 × 10²¹ V/m² where it is small.", "Where the asymmetry is near 1, Vzz's sign and axis say little."]}, "run_times": {"this_property": ["r²SCAN single point with electric field gradients, 2 runs (8 atoms): 11 s (1,078 k-points) and 19 s (2,430 k-points) on 16 vCPUs (AMD EPYC).", "r²SCAN single point (8 atoms, 576 k-points): 24 s on 4 vCPUs (AMD EPYC).", "Together these used 9.6 vCPU-minutes."]}}